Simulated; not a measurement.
{"formula": "Mg14CoMnO16", "space_group": "P4/mmm", "property": "phonon spectrum", "method": {"name": "harmonic phonons by finite displacements in r²SCAN+U", "program": "The DFT code for the forces and phonopy 4.13 for the interpolation, with our own scripts for the force constants and sums", "known_error": "In our tests of r²SCAN on magnetic insulators, mostly with a U, the highest optical frequency at Γ, without any longitudinal shift, was typically 1% from the measured one and at worst 35% (17 crystals), and the entropy, which lacks the spins' part, up to 22% too low (4)."}, "notes": ["The force constants are from frozen waves at 6 distinct wavevectors, on a superlattice that is at least 8 Å across.", "Its magnetic state has less symmetry than its space group, as has any distortion that comes with it, which can split modes, and where it makes two kinds of one named point, the softer is listed.", "The LO–TO splitting is from Born charges and ε∞ found by perturbation theory with PBEsol+U, on the crystal as relaxed in PBEsol+U, with a U of 3.32 eV on Co and 3.9 eV on Mn, so the longitudinal modes and the highest frequency are less sure than the rest.", "The optical frequencies at Γ are without the shift of the longitudinal modes.", "On a superlattice under 10 Å across the displacements may be off by 5% or more, since it has few of the long waves on which they rest.", "The sums over the modes are given whether or not the crystal survives to each temperature, and leave out anharmonicity, thermal expansion and the spins' part.", "But for a few atoms, the crystal's cell is nearly 16 copies of a smaller one.", "The smaller cell's bands and phonon branches are folded into this one's zone, so a gap may be direct, or a state or mode lie at Γ, only by that folding.", "An instability between the calculated wavevectors could be missed, as could a weak one to a uniform strain.", "The Debye temperature is that of a Debye spectrum with the same mean frequency, and can lie far from the usual one, which rests on the sound waves.", "The dispersion's lines are in the reciprocal axes of the conventional cell, and run from Γ up to the wave that doubles the primitive cell. A point with * is interpolated, which is least sure for the lowest branches, and can make a real mode imaginary. At ζ = 0 the longitudinal modes have their shift for that direction. On a superlattice under 10 Å across, a low mode with * can be off by half or more, as one was in our test of HfVGe. The moments make some equivalent directions unlike. Each line is only one of those, and its indices don't say which. Only the lowest and the highest modes are listed, and … stands for the rest.", "The remaining notes are on the crystal's structure and ground state.", "In our tests on oxides, the gap in r²SCAN with a U missed measured ones by 0.5 eV on average, and was about as often too wide as too narrow.", "r²SCAN+U can choose the wrong magnetic order, or give one to a crystal that really has none."], "caution": "Some of these results are doubtful; see the notes after them.", "structure": {"cell": {"a": 8.454, "c": 4.227}, "sites": [["Mg", "2e", 0, 0.5, 0.5], ["Mg", "4k", 0.2488, 0.2488, 0.5], ["Mg", "4l", 0.2497, 0, 0], ["Mg", "4n", 0.2477, 0.5, 0], ["Co", "1b", 0, 0, 0.5], ["Mn", "1d", 0.5, 0.5, 0.5], ["O", "1a", 0, 0, 0], ["O", "1c", 0.5, 0.5, 0], ["O", "2f", 0, 0.5, 0], ["O", "4j", 0.2499, 0.2499, 0], ["O", "4m", 0.2519, 0, 0.5], ["O", "4o", 0.2428, 0.5, 0.5]], "relaxed_in": "r²SCAN+U (U = 2.3 eV on Co and 1.7 eV on Mn)", "starting_structure": "a calculated one from the Materials Project"}, "values": {"has_imaginary_modes": false, "highest_frequency_cm-1": 692, "optical_frequencies_at_gamma_cm-1": [165, 179, 179, 205, 206, 211, 214, 214, 214, 216, 220, 257, 259, 276, 276, 279, 281, 285, 285, 286, 302, 314, 314, 316, 320, 321, 321, 323, 323, 331, 339, 348, 350, 355, 367, 367, 368, 370, 370, 371, 373, 375, 377, 377, 381, 390, 391, 394, 402, 405, 405, 406, 408, 408, 409, 412, 412, 414, 416, 416, 423, 426, 429, 439, 440, 440, 444, 446, 449, 451, 451, 452, 453, 463, 482, 489, 489, 496, 496, 499, 500, 505, 537, 538, 543, 575, 575, 578, 596, 597, 605, 629, 630], "highest_longitudinal_frequency_at_gamma_cm-1": 683, "frequencies_at_zone_boundary_cm-1": {"X": [112, 113, 113, 113, 161, 167, 198, 201, 201, 207, 210, 213, 234, 238, 251, 255, 265, 266, 266, 267, 283, 285, 299, 301, 304, 306, 310, 310, 311, 316, 340, 341, 341, 344, 350, 353, 358, 358, 366, 368, 370, 382, 384, 385, 387, 387, 388, 390, 394, 396, 398, 398, 398, 400, 402, 405, 411, 411, 415, 416, 416, 417, 418, 418, 424, 427, 429, 429, 437, 447, 448, 448, 451, 459, 463, 471, 476, 476, 476, 499, 511, 515, 519, 522, 526, 529, 533, 534, 555, 564, 600, 606, 625, 632, 672, 682], "M": [132, 133, 141, 143, 151, 152, 170, 170, 200, 202, 232, 236, 244, 246, 250, 252, 265, 266, 282, 282, 285, 287, 287, 291, 292, 298, 299, 299, 300, 304, 307, 307, 353, 354, 356, 358, 364, 373, 374, 375, 377, 377, 387, 388, 388, 391, 391, 392, 394, 394, 400, 400, 401, 403, 405, 405, 405, 409, 411, 413, 414, 416, 417, 419, 423, 425, 432, 432, 433, 434, 439, 444, 445, 445, 470, 470, 478, 486, 486, 497, 506, 517, 517, 524, 526, 527, 545, 546, 558, 558, 564, 571, 658, 658, 675, 692], "Z": [170, 174, 197, 203, 213, 213, 214, 228, 250, 250, 256, 256, 257, 258, 259, 266, 267, 267, 270, 270, 283, 283, 302, 309, 314, 314, 317, 318, 318, 323, 325, 328, 341, 342, 343, 344, 347, 348, 348, 348, 349, 349, 357, 357, 358, 358, 358, 361, 371, 372, 376, 386, 389, 397, 397, 400, 400, 405, 406, 409, 410, 414, 414, 422, 428, 430, 442, 443, 447, 450, 451, 452, 466, 467, 488, 488, 504, 504, 504, 519, 520, 543, 550, 562, 563, 564, 569, 569, 579, 579, 586, 592, 599, 600, 613, 630], "A": [175, 179, 194, 201, 213, 223, 232, 233, 237, 238, 239, 244, 247, 250, 250, 250, 266, 267, 271, 272, 280, 280, 281, 285, 285, 289, 319, 321, 322, 323, 324, 335, 362, 364, 364, 369, 369, 372, 374, 374, 374, 376, 378, 378, 379, 380, 380, 382, 383, 384, 386, 387, 388, 392, 392, 400, 401, 401, 402, 402, 412, 412, 416, 417, 421, 422, 422, 423, 424, 436, 436, 439, 441, 464, 465, 474, 479, 480, 485, 485, 527, 527, 541, 541, 541, 549, 549, 563, 596, 602, 616, 616, 618, 619, 624, 649], "R": [182, 184, 186, 196, 209, 215, 235, 236, 245, 251, 253, 255, 258, 262, 262, 263, 263, 264, 276, 276, 281, 282, 285, 285, 288, 288, 288, 299, 329, 336, 336, 338, 340, 346, 350, 352, 353, 353, 354, 356, 356, 360, 360, 366, 370, 379, 380, 384, 385, 386, 390, 391, 391, 392, 395, 398, 399, 400, 400, 402, 408, 408, 411, 416, 417, 422, 429, 451, 454, 456, 459, 468, 469, 469, 470, 474, 479, 483, 484, 501, 513, 518, 527, 534, 569, 572, 575, 577, 583, 585, 601, 605, 607, 610, 621, 640]}, "dispersion_cm-1": {"(ζ, 0, 0)": {"ζ = 0": [0, 0, 0, 165, 179, 179, 206, 207, 211, 214, 214, 214, 216, 220, 257, 259, 276, 276, "…", 597, 605, 629, 630, 682], "ζ = 1/4*": [59, 59, 86, 154, 157, 182, 195, 205, 210, 212, 215, 222, 225, 242, 245, "…", 601, 617, 631, 653, 683], "ζ = 1/2": [112, 113, 113, 113, 161, 167, 198, 201, 201, 207, 210, 213, 234, 238, 251, "…", 606, 625, 632, 672, 682]}, "(ζ, ζ, 0)": {"ζ = 0": [0, 0, 0, 165, 179, 179, 207, 207, 211, 214, 214, 214, 216, 220, 257, 259, 276, 276, "…", 597, 605, 629, 630, 682], "ζ = 1/4*": [70, 84, 127, 153, 157, 166, 182, 193, 206, 209, 217, 227, 230, 240, 259, "…", 582, 633, 648, 661, 687], "ζ = 1/2": [132, 133, 141, 143, 151, 152, 170, 170, 200, 202, 232, 236, 244, 246, 250, 252, "…", 571, 658, 658, 675, 692]}, "(0, 0, ζ)": {"ζ = 0": [0, 0, 0, 165, 179, 179, 205, 207, 211, 214, 214, 214, 216, 220, 257, 259, 276, 276, "…", 597, 605, 629, 630, 672], "ζ = 1/4*": [112, 113, 164, 185, 191, 192, 208, 212, 220, 223, 225, 226, 247, 258, 262, "…", 598, 606, 626, 627, 658], "ζ = 1/2": [171, 174, 197, 203, 213, 213, 215, 228, 249, 250, 256, 257, 257, 258, 259, "…", 592, 599, 600, 613, 630]}}, "density_of_states": {"bin_width_cm-1": 40, "percent_of_modes": [0, 0, 1, 2, 4, 6, 9, 10, 8, 17, 17, 8, 4, 6, 5, 2, 2, 0]}, "mean_frequency_cm-1": 384, "mean_frequency_by_element_cm-1": {"Mg": 344, "Co": 224, "Mn": 227, "O": 439}, "debye_temperature_of_the_mean_frequency_K": 736, "widest_gap_cm-1": 0, "zero_point_energy_meV_per_atom": 71.4, "vibrational_free_energy_meV_per_atom": {"50 K": 71, "100 K": 71, "200 K": 66, "298 K": 55, "600 K": -16, "1000 K": -165}, "vibrational_entropy_J_per_K_mol_atoms": {"50 K": 0.2, "100 K": 1.6, "200 K": 7.9, "298 K": 14.5, "600 K": 29.4, "1000 K": 41.5}, "isochoric_heat_capacity_J_per_K_mol_atoms": {"50 K": 0.6, "100 K": 4.6, "200 K": 13.9, "298 K": 18.7, "600 K": 23.1, "1000 K": 24.3}, "isochoric_specific_heat_at_298_K_J_per_g_K": 0.843, "mean_on_site_force_constant_N_per_m": {"Mg": 185, "Co": 199, "Mn": 195, "O": 192}, "rms_displacement_along_one_axis_at_298_K_Å": {"Mg": 0.064, "Co": 0.06, "Mn": 0.062, "O": 0.064}, "rms_displacement_along_one_axis_at_0_K_Å": {"Mg": 0.047, "Co": 0.038, "Mn": 0.039, "O": 0.051}, "rms_displacement_by_axis_at_298_K_Å": {"Mg": {"c": 0.065, "perpendicular to c": 0.064}, "Co": {"c": 0.059, "perpendicular to c": 0.061}, "Mn": {"c": 0.059, "perpendicular to c": 0.064}, "O": {"c": 0.064, "perpendicular to c": 0.064}}}, "ground_state": {"method": "r²SCAN+U", "program": "dft", "energy_above_hull_meV_per_atom": 9, "magnetic_order": "antiferromagnetic"}, "notes_on_the_results": {"notes": ["The zone's boundary is listed only where a wave doubles the cell. The softest mode there has 44% of its kinetic energy on Mg, 31% on O and 25% on Co. Co moves furthest.", "The spectrum has no gap wider than 6 cm⁻¹.", "The forces are those of its calculated antiferromagnetic order at 0 K.", "Its d or f orbitals are ordered, and how its modes split depends on which of their states the search found.", "The remaining notes are on the crystal's structure and ground state.", "The lowest calculated mixture of competing phases rests on the fitted energy of Co, with which that metal's compounds are usually off by 0.1 eV for each of its atoms, and seldom by over 0.3. Alloys and other metal-rich compounds of Co are left out in r²SCAN+U, and one of them might lower the mixture."]}, "run_times": {"this_property": ["r²SCAN+U single point, 247 runs (spin-polarised): from 58 s (64 atoms, 48 k-points) to 5.3 min (128 atoms, 24 k-points) on 16 vCPUs, summing to 11 h.", "PBEsol+U single point, 2 runs (64 atoms, 16 k-points, spin-polarised): 20 to 23 s each on 16 vCPUs (AMD EPYC).", "PBEsol+U search for the lowest filling of the orbitals (64 atoms, 4 k-points, spin-polarised, light settings): 2.1 min on 16 vCPUs (AMD EPYC).", "PBEsol+U relaxation, 2 runs (64 atoms, spin-polarised): 47 s (16 k-points, 6 steps) and 49 s (96 k-points, 2 steps) on 16 vCPUs (AMD EPYC).", "PBEsol+U single point with band energies, 2 runs (64 atoms, 96 k-points, spin-polarised): 77 s (bands at 47 k-points) and 79 s (bands at 33 k-points) on 16 vCPUs (AMD EPYC).", "PBEsol+U DFPT permittivity and Born charges with their ground state (64 atoms, 32 k-points, further k-points of its own for the field's response, spin-polarised): 6.4 min on 16 vCPUs (AMD EPYC).", "phonopy, phonon spectrum and thermal properties from given force constants (32 atoms): 10 s on 4 vCPUs (AMD EPYC).", "phonopy, phonon density of states from given force constants (32 atoms): 4 s on 4 vCPUs (AMD EPYC).", "phonopy, phonon dispersion from given force constants (32 atoms): 2 s on 4 vCPUs (AMD EPYC).", "Together these used 179 vCPU-hours."]}}